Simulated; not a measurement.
{"formula": "Ba2ZnS3", "space_group": "Pnma", "property": "effective masses", "method": {"name": "r²SCAN+rVV10 without spin–orbit coupling or phonons, as the bare bands' conductivity masses, averaged over each edge's carriers at 300 K", "program": "The DFT code and BoltzTraP2 26.3.1", "known_error": "In our tests against HSE06 with spin–orbit coupling, r²SCAN's mean masses were 8% off for the electrons of 12 semiconductors and 13% off for the holes of nine, which were mostly too light."}, "notes": ["A carrier's mass is the harmonic mean over directions.", "The distance to the next band is the least at one k-point, among the states within 0.1 eV of the edge.", "The remaining notes are on the crystal's structure and ground state.", "The gap in r²SCAN+rVV10 is typically 20 to 30% too narrow, by our tests."], "values": {"electron_mass_mₑ": 0.58, "electron_masses_by_direction_mₑ": {"along b": 0.31, "along a": 0.96, "along c": 1.1}, "electron_density_of_states_mass_mₑ": 0.67, "effective_density_of_conduction_states_at_300_K_per_cm3": 1.4e+19, "conduction_bottom_at": "Γ", "distance_to_the_next_conduction_band_eV": 0.22, "hole_mass_mₑ": 1.5, "hole_masses_by_direction_mₑ": {"along c": 1.0, "along a": 1.3, "along b": 3.3}, "hole_density_of_states_mass_mₑ": 1.9, "effective_density_of_valence_states_at_300_K_per_cm3": 6.4e+19, "valence_top_at": "Γ", "distance_to_the_next_valence_band_eV": 0.0}, "structure": {"cell": {"a": 12.023, "b": 4.188, "c": 12.596}, "sites": [["Ba", "4c", 0.0115, 0.25, 0.174], ["Ba", "4c", 0.1732, 0.25, 0.5185], ["Zn", "4c", 0.2551, 0.25, 0.8039], ["S", "4c", 0.1354, 0.25, 0.9473], ["S", "4c", 0.2761, 0.25, 0.2092], ["S", "4c", 0.4399, 0.25, 0.8601]], "relaxed_in": "r²SCAN+rVV10", "starting_structure": "a measured one from the Crystallography Open Database"}, "ground_state": {"method": "r²SCAN+rVV10", "program": "dft", "energy_above_hull_meV_per_atom": 0, "magnetic_order": "none"}, "run_times": {"this_property": ["r²SCAN+rVV10 single point with band energies, 6 runs (24 atoms, 20 k-points): from 21 s (bands at 24 k-points) to 90 s (bands at 320 k-points) on 16 vCPUs, summing to 5.9 min.", "BoltzTraP2, band interpolation and Boltzmann transport (24 atoms, 12 bands, 416 irreducible k-points): 15 s on 4 vCPUs (AMD EPYC).", "Together these used 96 vCPU-minutes."]}}